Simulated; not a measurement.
{"formula": "Ag5Br4F", "space_group": "R3m", "property": "relaxed structure and formation energy", "method": {"name": "r²SCAN+rVV10", "program": "dft"}, "notes": ["The hull is built from a list of measured and predicted phases of these elements, in the same method. Most of those were relaxed by a learned potential and then loosely by DFT, which in a few left the potential's cell as it was.", "In our tests the cohesive energies of 22 transition metals missed by 0.4 eV per atom on average, and a compound carries its elements' errors in proportion.", "A label such as Ag1 counts that element's sites, in the structure's order.", "The formation energy is relative to fcc Ag, solid Br₂ and F₂ molecules.", "Our list of phases has no other structure of this formula, so none was compared.", "r²SCAN+rVV10 puts Cu's and Ag's filled d levels too high, so such a compound's gap is typically 1 to 2 eV too narrow, and can close."], "caution": "Some of these results are doubtful; see the notes after them.", "structure": {"cell": {"a": 4.204, "c": 51.926}, "sites": [["Ag", "3a", 0, 0, 0], ["Ag", "3a", 0, 0, 0.1873], ["Ag", "3a", 0, 0, 0.3753], ["Ag", "3a", 0, 0, 0.5934], ["Ag", "3a", 0, 0, 0.7812], ["Br", "3a", 0, 0, 0.1362], ["Br", "3a", 0, 0, 0.5423], ["Br", "3a", 0, 0, 0.7302], ["Br", "3a", 0, 0, 0.948], ["F", "3a", 0, 0, 0.3325]], "relaxed_in": "r²SCAN+rVV10", "before_relaxation": {"source": "a calculated one from the Alexandria database", "space_group": "R3m", "cell": {"a": 4.356, "c": 53.156}, "sites": [["Ag", "3a", 0, 0, 0], ["Ag", "3a", 0, 0, 0.1923], ["Ag", "3a", 0, 0, 0.3849], ["Ag", "3a", 0, 0, 0.5964], ["Ag", "3a", 0, 0, 0.7881], ["Br", "3a", 0, 0, 0.1412], ["Br", "3a", 0, 0, 0.5452], ["Br", "3a", 0, 0, 0.737], ["Br", "3a", 0, 0, 0.9491], ["F", "3a", 0, 0, 0.3411]]}}, "values": {"formation_energy_eV_per_atom": -0.468, "energy_above_hull_meV_per_atom": 115, "cohesive_energy_eV_per_atom": 2.73, "band_gap_eV": 0.43, "gap_is_direct": true, "least_direct_gap_eV": 0.43, "density_g_per_cm3": 5.5, "volume_Å3_per_atom": 26.5, "magnetic_order": "none", "dimensions_of_bonding": 3, "is_polar": true, "nearest_neighbours_Å": {"Ag–F": 2.22, "Ag–Br": 2.65}, "neighbours": {"Ag1": "3 F at 2.43 Å and 1 Br at 2.70 Å [AgF₃Br, with angles of 89 and 120°]", "Ag2, Ag4 and Ag5": "4 Br at 2.65 to 2.68 Å [AgBr₄ tetrahedron, angles 104 to 115°]", "Ag3": "1 F at 2.22 Å and 3 Br at 2.67 Å [AgFBr₃ tetrahedron, angles 104 to 115°]", "Br1, Br2, Br3 and Br4": "4 Ag at 2.65 to 2.70 Å", "F": "4 Ag (1 at 2.22 and 3 at 2.43 Å)"}, "shortest_distances_of_other_pairs_Å": {"Ag–Ag": 3.26}, "lowest_mixture_of_other_formulas": [{"formula": "AgBr", "space_group": "Fm-3m", "share_of_atoms": 0.667, "formation_energy_eV_per_atom": -0.436, "structure_is_from": "the Materials Project"}, {"formula": "Ag5Br2F3", "space_group": "C2/m", "share_of_atoms": 0.333, "formation_energy_eV_per_atom": -0.879, "structure_is_from": "Alexandria"}], "energy_above_that_mixture_meV_per_atom": 115}, "notes_on_the_results": {"notes": ["DFT reaches this structure both by itself and after a learned potential has taken the relaxation's first steps. No distortion of lower symmetry was looked for, except any that an order of spins or orbitals brings, so the crystal may be unstable against one.", "With a gap as narrow as this crystal's, r²SCAN+rVV10 can put the wrong valley lowest, as it does in Ge.", "The crystal's relaxation moved far from the starting structure.", "Through its 1 Br and 3 F, Ag1 shares corners with 12 Ag (Ag–F/Br–Ag 89 to 120°). Through their 4 Br, Ag2, Ag4 and Ag5 each share corners with 12 Ag (Ag–Br–Ag 104 to 115°). Through its 3 Br and 1 F, Ag3 shares corners with 12 Ag (Ag–F/Br–Ag 89 to 115°).", "The relaxed crystal is itself among the listed phases, one from Alexandria.", "No lower state came from starting with parallel or opposed spins.", "The band gap is direct, at Γ. The valence bands are as high at the zone-boundary point k = (0, 0, 1.5), to within 0.01 eV. Here k is in the reciprocal axes of the conventional cell."], "on_the_method": {"known_error": "On compounds with a large volume per atom in our tests, it missed measured formation enthalpies by 0.06 eV per atom and volumes by 1.7% on average. Its competing phases and elements may have used any of our builds. Put on one zero, their energies agreed within 0.13 meV per atom in nine of ten, but about one magnetic run in fifty ended in another state."}}, "run_times": {"relaxation_and_ground_state": ["The learned potential PET-MAD, first guess at the structure, which DFT may not use (10 atoms): 15 s on 4 vCPUs (Intel Xeon).", "r²SCAN+rVV10 single point, 7 runs (10 atoms): from 11 s (49 k-points, light settings) to 19 s (196 k-points) on 4 vCPUs (Intel Xeon), summing to 1.8 min.", "r²SCAN+rVV10 relaxation (10 atoms, 100 k-points, 7 steps): 6 s on 16 vCPUs (AMD EPYC).", "r²SCAN+rVV10 relaxation, 2 runs (10 atoms): 11 s (49 k-points, 2 steps) and 19 s (25 k-points, 7 steps) on 4 vCPUs (Intel Xeon).", "r²SCAN+rVV10 single point with band energies (10 atoms, 121 k-points, bands at 60 k-points): 18 s on 16 vCPUs (Intel Xeon).", "r²SCAN+rVV10 single point with band energies (10 atoms, 121 k-points, bands at 6 k-points): 15 s on 4 vCPUs (Intel Xeon).", "Together these used 18 vCPU-minutes."]}}